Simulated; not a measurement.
{"formula": "Y8RhAg2", "space_group": "C2/m", "property": "plasma frequency and Fermi velocity", "method": {"name": "r²SCAN", "program": "The DFT code and BoltzTraP2 26.3.1", "known_error": "In our tests on 28 metals, its plasma frequencies missed the measured ones by 13% in the median and were mostly too high, most of all in the magnets Fe and FeSn, at 1.7 and 2.6 times the measured."}, "notes": ["BoltzTraP2 interpolated the bands from 1527 irreducible k-points. The sums over the Fermi surface are at 300 K, without spin–orbit coupling. The plasma frequency is Drude's, unscreened. All electrons are taken to have one mean free path λ, which isn't calculated. Correlations that make electrons heavier are left out.", "These are the figures of the magnetic order that is given, and can change much with that order."], "caution": "The crystal's structure or ground state is in some doubt; see the notes after the results.", "structure": {"cell": {"a": 17.542, "b": 5.248, "c": 6.824, "beta": 107.63}, "sites": [["Y", "4i", 0.0892, 0, 0.4317], ["Y", "4i", 0.1607, 0, 0.9704], ["Y", "4i", 0.3003, 0, 0.6867], ["Y", "4i", 0.4711, 0, 0.2091], ["Rh", "2a", 0, 0, 0], ["Ag", "4i", 0.316, 0, 0.2803]], "relaxed_in": "r²SCAN", "starting_structure": "a calculated one from the Alexandria database"}, "values": {"plasma_frequency_eV": 1.82, "rms_fermi_velocity_1e5_m_per_s": 2.25, "resistivity_times_mean_free_path_1e-16_ohm_m2": 35.5, "lowest_plasma_frequency_eV": 1.64, "highest_plasma_frequency_eV": 1.96, "resistivity_times_mean_free_path_along_best_axis_1e-16_ohm_m2": 31.9, "resistivity_times_mean_free_path_along_worst_axis_1e-16_ohm_m2": 44.4, "spin_polarisation_of_current_percent": 24}, "ground_state": {"method": "r²SCAN", "program": "dft", "energy_above_hull_meV_per_atom": 43, "magnetic_order": "ferromagnetic", "kind_of_order_is_decided_in_this_method": false}, "notes_on_the_results": {"notes": ["The plasma frequency is 1.96 eV at 12° from a, 1.83 along b and 1.64 at 12° from the normal to the ab plane, with a root mean square of 1.82.", "The resistivity times λ is 31.9 × 10⁻¹⁶ Ω m² at 5° from a, 32.7 along b and 44.4 at 5° from the normal to the ab plane, with a harmonic mean of 35.5.", "The mean plasma frequency is 1.43 eV for the majority spin and 1.12 eV for the minority spin, which add in squares. In these sums the two spins have 0.40 and 0.28 states per eV and atom, with root-mean-square velocities of 2.31 and 2.15 × 10⁵ m/s. With one relaxation time, the current's spin polarisation is 24%, in favour of the majority spin.", "The remaining notes are on the crystal's structure and ground state.", "The magnetic order is undecided, since a rougher run with opposed spins, which are slight within the atomic spheres, ended near or below parallel spins and wasn't followed up. DFT often gives a metal weak moments that the real one lacks, so this one's may not be real."]}, "run_times": {"this_property": ["r²SCAN single point with band energies, 9 runs (11 atoms, 320 k-points, spin-polarised): from 47 s (bands at 69 k-points) to 81 s (bands at 320 k-points) on 16 vCPUs (AMD EPYC), summing to 11 min.", "BoltzTraP2, band interpolation and Boltzmann transport, 4 runs (11 atoms): from 4 s (15 bands, 69 irreducible k-points) to 11 s (16 bands, 1,527 irreducible k-points) on 4 vCPUs (AMD EPYC), summing to 25 s.", "Together these used 2.8 vCPU-hours."]}}